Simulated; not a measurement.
{"formula": "MgZn7O8", "space_group": "Cm", "property": "vacancy", "of": {"defect": "Mg vacancy", "charge": 0}, "method": {"name": "r²SCAN supercell, relaxed in a fixed cell", "program": "dft", "known_error": "In 25 pure metals the vacancy's energy was 0.3 eV from the measured one on average and up to 1.1 eV off, and five vacancies other than O's in compounds with a gap were 0.2 to 1.1 eV too low; no alloy or metallic compound was checked, and of magnetic compounds only two oxides, whose O vacancies were 0.3 and 0.9 eV too high."}, "notes": ["It is in a supercell of 64 atoms that repeats every 10.0 Å.", "In the compound the chemical potential of Mg is at most its element's, and wherever it is lower, the vacancy costs less by as much.", "Only the neutral defect was calculated, though in a crystal with a gap a charged one may cost less.", "The remaining notes are on the crystal's structure and ground state.", "The gap of an oxide of Zn, Cd, In or tetravalent Sn in r²SCAN is often half the real one."], "caution": "Some of these results are doubtful; see the notes after them.", "values": {"formation_energy_with_its_atom_put_in_its_element_eV": 8.72, "the_same_with_no_atom_moved_eV": 9.25, "element_as": "hcp Mg (space group P6_3/mmc)", "change_of_net_moment_muB": 1.9}, "structure": {"cell": {"a": 10.398, "b": 6.478, "c": 7.649, "beta": 132.82}, "sites": [["Mg", "2a", 0, 0, 0], ["Zn", "2a", 0.0854, 0, 0.6678], ["Zn", "2a", 0.5023, 0, 0.0019], ["Zn", "2a", 0.5832, 0, 0.6656], ["Zn", "4b", 0.2499, 0.2514, 0.4994], ["Zn", "4b", 0.3349, 0.2482, 0.167], ["O", "2a", 0.1894, 0, 0.9999], ["O", "2a", 0.2754, 0, 0.6672], ["O", "2a", 0.6926, 0, 0.0006], ["O", "2a", 0.775, 0, 0.6682], ["O", "4b", 0.0245, 0.2493, 0.166], ["O", "4b", 0.441, 0.2505, 0.5001]], "relaxed_in": "r²SCAN", "starting_structure": "an ordered model of a disordered alloy, made by putting other elements into a structure from the Materials Project or the Crystallography Open Database and relaxing it with the learned potential PET-OMat"}, "ground_state": {"method": "r²SCAN", "program": "dft", "energy_above_hull_meV_per_atom": 12, "magnetic_order": "none"}, "notes_on_the_results": {"notes": ["Relaxing moves the nearest atoms: 4 O by 0.19 Å outwards on average.", "The crystal's gap in r²SCAN is 1.54 eV, and the vacancy leaves 2.0 empty states about 0.1 eV above the valence band.", "Many real oxides, nitrides and halides trap a hole on one or two anions beside a cation's vacancy, and a functional without exact exchange tends to spread it. So such a vacancy's empty levels may lie much deeper in the gap, and nothing here shows that it is a shallow acceptor.", "A learned potential (PET-OMat) gave DFT its first guess, and found no other low minimum by pushing the atoms around this vacancy. Four further starting structures for DFT had a new bond between two of the vacancy's anions. Those gave no clearly lower form. Also relaxed: the same site from a starting structure with bonded anions, 1.32 eV higher (its largest move is O's 0.91 Å and its shortest new contact is O–O at 1.51 Å); the same site from a starting structure with bonded anions, 1.37 eV higher (its largest move is O's 0.91 Å and its shortest new contact is O–O at 1.51 Å); the same site from a starting structure with bonded anions, 1.46 eV higher (its largest move is O's 1.19 Å and its shortest new contact is O–O at 1.54 Å); the same site from a starting structure with bonded anions, 1.58 eV higher."]}, "run_times": {"this_property": ["The learned potential PET-OMat, relaxations of a supercell with a vacancy (63 atoms, 1 defect position): 40 s on 16 vCPUs (AMD EPYC).", "r²SCAN relaxation in a fixed cell, 7 runs (2×2×2 k-mesh): from 18 s (63 atoms, 4 steps) to 45 s (63 atoms, spin-polarised, 4 steps) on 16 vCPUs (AMD EPYC), summing to 3.4 min.", "r²SCAN single point, 14 runs (63 atoms, spin-polarised): from 21 s (2×2×2 k-mesh) to 84 s (3×3×3 k-mesh) on 16 vCPUs (AMD EPYC), summing to 8.6 min.", "r²SCAN single point, 2 runs (16 atoms): 9 s (32 k-points) and 18 s (108 k-points) on 4 vCPUs (AMD EPYC).", "Together these used 3.4 vCPU-hours.", "Its runs, timed or not, include those on the perfect crystal, but not any shared ones behind its element's energy."]}}